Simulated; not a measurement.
{"film": "amorphous In–Ga–Zn oxide (In:Ga:Zn = 3:1:2)", "defect": "one added H", "series": "Added H atoms in amorphous In–Ga–Zn oxide (In:Ga:Zn = 3:1:2), from site to site", "method": "Plane-wave PAW DFT in our DFT code, at the one k-point (¼, ¼, ¼) and at the film's own fixed lattice. r²SCAN found the structures, with the middle of a smooth cutoff at 330 eV in the searches and then at 540 eV. HSE06, DD-PBE0 and HISS are single points at those structures, at 510 eV. DD-PBE0 has 1/ε∞ = 0.26 of exact exchange, by the film's calculated ε∞, and HISS is a double range-separated hybrid. An even number of electrons was relaxed without spin, and then tested for a lower magnetic state in r²SCAN, but in the hybrids only at saddles with a narrow gap. \"HSE06, relaxed\" is no single point, but has each structure converged again in HSE06. At each charge DFT relaxed starting structures about the site, and for a full shell that stayed there a learned potential proposed more. The lowest form at the site was taken, which needn't be the lowest in the cell. Where hops were searched, it then settled, step by step, into any lower minimum that it reaches with its electrons kept, either over less than 0.2 eV or, if that minimum is no hop away, by a way no higher than its lowest hop. Values are for the settled form unless they say otherwise. H was searched throughout one sphere, of radius 3.5 Å about an O, so its forms lie at different places. At +1 it's a hydroxyl. At −1 it was searched as H⁻ on metal, and separately as a hydroxyl beside two electrons that metals trap within 4.2 Å of the H, and a level takes the lower of those in each method unless it says otherwise. That second search mostly began by drawing two metals together as the O between them made way. It had no learned potential, hops or settling, so how fast its form arises is unknown, and charge 0 wasn't started from it. A formation energy has the Fermi level at the conduction edge, counts O from ½O₂ and H from ½H₂ at rest, and has Kumagai and Oba's correction for a charge's images. A level (q/q′) is the Fermi level at which those charges tie. Levels are counted from the same method's conduction edge in the perfect cell, with its atoms at rest, so a negative one is in the gap and a positive one in the band. That edge is at Γ, from a 2×2×2 mesh. Electrons that spread over more than a quarter of the atoms are the band's, and give no value. Atoms' shares and charges, lengths and harmonic wavenumbers are r²SCAN's. A free energy adds the ideal gas and three modes for each atom that comes or goes, and no other change in the film's vibrations or edges. To see whether the glass itself had relaxed, each full shell's form was undone, with any missing O put back in the best of up to 25 holes. A form one hop away wasn't, and may include such a gain. It's the end of one of the lowest few hops, and others may end lower. In, Ga and Zn count as bonded to O within 2.65, 2.35 and 2.5 Å, and to H within 2.45, 2.2 and 2.25. A bond to O is broken or made if it passes that by 0.15 Å on both sides. Coordinates are in Å from the O, the vacant site, the H or the middle of two H.", "film's_making": "The film is modelled by 7 cubic, periodic and stoichiometric cells of 168 atoms, with no surface and no hydrogen of their own. A learned potential cooled each from a melt, at 10 K/ps from 1,900 to 700 K, at no pressure. 1 more of this film's cells was dropped for beginning to crystallise. r²SCAN relaxed the cells to zero pressure, though a cube keeps a shear stress of about 1 GPa, and aged them: it put a vacancy (neutral, and +2) or a proton at each O, or a hydride beside each metal atom, relaxed, undid that and relaxed again, and kept any form that was over 0.04 eV lower with no O–O or metal–metal bond. A wider search can still find lower ones. A sputtered or ALD film isn't made so, and its structure may differ.", "known_errors": "At 34 sites r²SCAN's search was repeated with twice the effort and another seed. Of their 60 forms, 49 kept their energy within 0.05 eV. Seven came out lower, by up to 0.4 eV (about 30% of r²SCAN's gap), and four higher, by up to 0.75. Forms in five compositions were relaxed again in cells eight times as large, in r²SCAN at the lower cutoff and with no new search. Some bare vacancies then gave their electrons to the band, and fell by 0.4 to 1.5 eV (30% of r²SCAN's gap or more), so the small cell can hold forms that a film wouldn't. They were all three neutral ones whose filled level lay within 0.3 eV of the conduction edge, three of 13 from there to 0.7, and seven of nine at +1 within 0.6, but none of 13 deeper forms. With electrons kept at the defect, 39 levels moved by 0.05 eV (root mean square; 4% of that gap), and 81 formation energies by 0.06, but 20 others, in which more than five atoms move over 0.5 Å, by 0.18 (15%). At the same structures, 16 r²SCAN levels differed in VASP by 0.04 eV, and 40 formation energies by 0.07 (root mean squares; 3 and 5% of the gap). From each method's conduction edge, 29 levels lay on average 0.57 eV higher in r²SCAN than in the RPA with G₀W₀'s edge, and 0.40 higher in HSE06 (19 and 14% of G₀W₀'s gap). DD-PBE0's and HISS's differed from the RPA's by 2 and 5% of it (root mean squares), though their gaps are 17% wider. Those tests were made before the hydroxyl was searched at −1. With about twice the starts its energy stayed within 0.05 eV at 17 of 24 sites, fell at six, by up to 0.3 eV (about 25% of r²SCAN's gap), and rose at one, by 0.4. A site then also starts from the whole cell's other minima, which lowered about one in eight, by a median of 0.3 eV and up to 1.2. Others may be missed by as much. In cells eight times as large, 20 forms with two electrons trapped beside one H were relaxed again too. Five of the nine whose filled level lay over r²SCAN's conduction edge or within 0.3 eV of it gave them to the band, but none of 11 deeper ones. With their electrons kept, their levels moved by 0.05 eV (root mean square; 3% of r²SCAN's gap). With the hydroxyl, 13 r²SCAN levels differed in VASP by 0.02 eV (2% of the gap), and 11 lay on average 0.57 eV over the RPA's, HSE06's 0.36 over, DD-PBE0's 0.04 under and HISS's 0.06 over (19, 12, 1 and 2% of G₀W₀'s gap). The correction for images puts its whole charge at the H, which by a model of two point charges lowers its level by about 0.02 eV.", "lab_check": "We found no measured thermodynamic level or formation energy of this defect in an amorphous film, so those and their trends with composition are unchecked. r²SCAN and HSE06 make H a shallow donor in crystalline ZnO, In₂O₃ and β-Ga₂O₃, as H or muonium is observed to be, while DD-PBE0 and HISS put its (+1/−1) level 0.3 eV under β-Ga₂O₃'s conduction edge. In dense amorphous InGaZnO₄ each method makes the lowest H⁺ stabler than the lowest H⁻ up to the conduction edge, in all eight cells, and in HSE06 no neutral atom was stable at any of 58 sites, as measured carriers and muons imply. A hydroxyl beside two trapped electrons, which was searched after that check, is stabler than the cell's lowest H⁺ at the edge in one of them in DD-PBE0 and HISS, and in none in r²SCAN or HSE06. With no bar set, H⁻'s filled level there (at the 50 or so sites where it stood out from the valence band) was on average 27% shallower in HSE06 than a measured state that grows with H but may be OH's, and 3 to 6% deeper in HISS and DD-PBE0. Five of hydrogen's harmonic wavenumbers in crystalline ZnO and In₂O₃ were 5.3% from measured ones in r²SCAN (root mean square, with the stretches' anharmonicity taken out), which just misses our bar of 5%. HSE06's gap of amorphous InGaZnO₄ is 21% under measured ones, and DD-PBE0's and HISS's are 8 to 9% over.", "cell": {"atoms": "In36 Ga12 Zn24 O96", "side_Å": 12.89, "film's_density_g/cm³": 6.19}, "site": "cell 7, site 103, an O that was chosen at random, apart from its cell's others", "cell's_gap_eV": {"r²SCAN": 1.17, "HSE06": 2.23, "DD-PBE0": 3.02, "HISS": 3.18, "HSE06, relaxed": 2.19}, "calculated_static_permittivity_in_the_correction": 13.9, "charges": [{"charge": "+1", "starting_structures": "61, of which 20 went to another place or bonding", "hydrogen_is": "a hydroxyl", "hydrogen": [{"nearest_O_Å": 0.971, "next_O_Å": 2.1, "between_those_O_Å": 2.86, "nearest_O's_metals": "Zn at 2.00 Å (4 O), In at 2.21 Å (5 O), In at 2.27 Å (6 O)", "Bader_charge_e": 0.58}], "from_the_chosen_site_Å": 3.46, "film's_change": {"furthest_move": "In by 0.64 Å", "move_over_0.5_Å": "1 In", "bonds_broken": "1 In–O", "bonds_made": "1 In–O"}, "atoms_within_3.5_Å_xyz": "H 0.00 0.00 0.00; O -0.21 -0.29 -0.90; O 1.46 1.26 0.82; Zn 1.73 -0.67 -1.15; O -0.34 -0.60 2.38; O 1.69 -1.77 0.49; Ga -1.99 -0.12 1.57; In -0.14 2.53 0.57; O -2.66 -0.98 0.09; O -1.88 1.69 1.31; In -1.42 -2.17 -1.29; In -1.01 0.82 -2.64; Zn 1.00 0.83 2.67; O -0.46 2.64 -1.58; O 2.72 0.92 -1.65; In 0.38 -2.66 1.99; O -0.90 -3.33 0.37", "H's_wavenumbers_cm⁻¹": [3617, 885, 680], "formation_energy_eV": {"r²SCAN": -0.7, "HSE06": -0.63, "DD-PBE0": -0.31, "HISS": -0.39, "HSE06, relaxed": -0.57}, "of_which_the_images'_correction_in_r²SCAN_eV": 0.1, "a_lower_form_one_hop_away": {"hop": "the proton moves to another O", "barrier_in_r²SCAN_eV": 0.29, "formation_energy_eV": {"r²SCAN": -0.94, "HSE06": -0.73, "DD-PBE0": -0.39, "HISS": -0.33, "HSE06, relaxed": -0.67}}}, {"charge": "0", "searched_without": "any start from the hydroxyl beside trapped electrons, which with one electron may be a form too, and the lowest", "starting_structures": "2, of which 1 trapped their charge elsewhere in the film and 1 gave electrons to the conduction band", "no_form": "r²SCAN found none here, and the hybrids weren't tried."}, {"charge": "−1", "searched_as": "H⁻ on metal", "starting_structures": "45, of which 8 went to another place or bonding and 15 gave electrons to the conduction band", "hydrogen_is": "H on metal", "hydrogen": [{"nearest_O_Å": 2.515, "its_metals": "In at 1.79 Å (4 O), In at 2.06 Å (5 O)", "Bader_charge_e": -0.43}], "from_the_chosen_site_Å": 3.04, "film's_change": {"furthest_move": "O by 1.59 Å", "move_over_0.5_Å": "3 O", "bonds_broken": "1 In–O", "bonds_made": "2 Zn–O"}, "atoms_within_3.5_Å_xyz": "H 0.00 0.00 0.00; In -1.60 -0.73 0.30; In 0.81 1.39 1.29; O -0.52 2.46 0.11; O 2.27 -0.13 1.16; Zn 1.57 -2.04 0.58; O 0.18 -2.66 -0.72; O -1.87 -0.64 -1.97; O -0.76 -2.04 1.80; O 1.61 -0.49 -2.45; O 2.08 2.12 -0.61; O -0.27 0.53 2.99; Ga 0.49 2.71 -1.42; In 3.04 0.18 -0.87; O -2.85 0.67 1.22; O -0.25 1.73 -2.78; In -0.27 -1.86 -2.74; Ga -1.97 1.11 -2.62", "H's_wavenumbers_cm⁻¹": [1605, 845, 707], "highest_filled_Kohn–Sham_level_with_over_8%_on_H,_where_near_or_over_the_valence_edge_eV": {"r²SCAN": -1.22, "HSE06": -2.06, "DD-PBE0": -2.84, "HISS": -2.91, "HSE06, relaxed": -2.11}, "formation_energy_eV": {"r²SCAN": 1.27, "HSE06": 1.05, "DD-PBE0": 0.7, "HISS": 0.58, "HSE06, relaxed": 1.04}, "of_which_the_images'_correction_in_r²SCAN_eV": 0.1, "to_add_for_a_free_energy_eV": {"for its H, against 0.05 bar of H₂": {"100 °C": 0.31}}}, {"charge": "−1", "searched_as": "a hydroxyl beside two trapped electrons", "starting_structures": "97, of which 62 gave electrons to the conduction band, 11 went to another place or bonding and 1 trapped their charge elsewhere in the film. The structure given was relaxed from a minimum of another search in this cell", "hydrogen_is": "a hydroxyl", "hydrogen": [{"nearest_O_Å": 0.968, "next_O_Å": 2.23, "between_those_O_Å": 2.94, "nearest_O's_metals": "Zn at 2.00 Å (4 O), In at 2.26 Å (6 O), In at 2.32 Å (4 O)", "Bader_charge_e": 0.56}], "trapped_electrons": {"of_the_highest_filled_level": "In with 4 O has 17% (and gains 0.65 e), Zn with 3 O has 15% (and gains 0.35 e)", "closest_of_those_metals": "In–Zn at 2.71 Å, against 3.44 in the perfect film"}, "from_the_chosen_site_Å": 3.49, "film's_change": {"furthest_move": "O by 3.13 Å", "move_over_0.5_Å": "6 O, 2 Zn, 2 In and 1 Ga", "bonds_broken": "7 In–O and 4 Zn–O", "bonds_made": "4 In–O and 2 Zn–O"}, "atoms_within_3.5_Å_xyz": "H 0.00 0.00 0.00; O -0.16 -0.25 -0.92; Zn 1.78 -0.69 -1.11; O 1.62 1.24 0.88; O -0.32 -0.63 2.37; Ga -1.97 -0.12 1.51; O 1.66 -1.90 0.47; In 0.05 2.57 0.66; O -1.69 1.68 1.38; O -2.68 -0.96 0.03; In -1.34 -2.13 -1.33; Zn 1.05 0.79 2.68; In -1.18 1.01 -2.59; O -0.22 2.67 -1.45; O 2.75 0.94 -1.62; In 0.34 -2.68 2.01; O -0.91 -3.32 0.33", "H's_wavenumbers_cm⁻¹": [3670, 853, 676], "trapped_electrons'_Kohn–Sham_level_eV": {"r²SCAN": -0.28, "HSE06": -0.86, "DD-PBE0": -1.58, "HISS": -1.38, "HSE06, relaxed": -0.93}, "formation_energy_eV": {"r²SCAN": 1.63, "HSE06": 1.38, "DD-PBE0": 1.04, "HISS": 1.03, "HSE06, relaxed": 1.38}, "of_which_the_images'_correction_in_r²SCAN_eV": 0.09, "relaxed_at_+1,_in_r²SCAN_at_the_lower_cutoff": {"over_the_form_given_at_+1_eV": 1.45, "film's_furthest_atom_from_its_first_place_Å": 3.22}}], "level_(+1/−1)_from_the_conduction_edge_eV": {"r²SCAN": 0.98, "HSE06": 0.84, "DD-PBE0": 0.5, "HISS": 0.49, "HSE06, relaxed": 0.81}, "that_level_with_each_form_at_−1_eV": {"searched as H⁻ on metal": {"r²SCAN": 0.98, "HSE06": 0.84, "DD-PBE0": 0.5, "HISS": 0.49, "HSE06, relaxed": 0.81}, "searched as a hydroxyl beside two trapped electrons": {"r²SCAN": 1.16, "HSE06": 1.01, "DD-PBE0": 0.67, "HISS": 0.71, "HSE06, relaxed": 0.98}}, "that_level_with_the_lower_forms_one_hop_away_eV": {"r²SCAN": 1.1, "HSE06": 0.89, "DD-PBE0": 0.54, "HISS": 0.45, "HSE06, relaxed": 0.86}, "stable_charge_at_the_conduction_edge,_before_any_hop": {"r²SCAN": "+1", "HSE06": "+1", "DD-PBE0": "+1", "HISS": "+1", "HSE06, relaxed": "+1"}, "those_methods_agree_on_it": true, "notes": ["In the second form at −1, in r²SCAN, the highest filled level lies over the conduction edge or within 0.3 eV of it, so in a larger cell the band may take its electrons.", "In the second form at −1, the film doesn't go back once the defect is undone, but in r²SCAN stays 1.18 eV over where it began."], "note_on_the_runs": "A run of rough relaxations has up to four, with the time of all and the steps of the longest.", "run_times": ["rough r²SCAN relaxations of a search, in our DFT code, 33 runs (168 to 169 atoms): 68 to 591 s each on 8 vCPUs (AMD EPYC).", "relaxations with a learned potential, and not DFT, 2 runs (169 atoms): 4 to 7 s each on one shared H100.", "r²SCAN relaxation and single point, in our DFT code, 4 runs (168 to 169 atoms): 229 to 360 s each on 8 vCPUs (AMD EPYC, Intel Xeon).", "single points in HSE06, DD-PBE0, HISS, with the search for lower states, in our DFT code, 3 runs (168 to 169 atoms): 39 to 41 s each on one H200.", "HSE06 relaxation and single point, in our DFT code, 3 runs (168 to 169 atoms): 24 to 31 s each on one H200.", "r²SCAN force constants by finite differences, in our DFT code, 3 runs (169 atoms): 245 to 399 s each on 8 vCPUs (AMD EPYC).", "the molecule H₂ in each method, in our DFT code (2 atoms): 46 s on one H200.", "rough r²SCAN relaxations of a search, in our DFT code, 27 runs (168 to 169 atoms): 118 to 2,696 s each on 4 vCPUs (AMD EPYC, Intel Xeon).", "single points in HSE06, DD-PBE0, HISS, with the search for lower states, in our DFT code (169 atoms): 51 s on one H100.", "HSE06 relaxation and single point, in our DFT code (169 atoms): 25 s on one H100.", "r²SCAN relaxation and single point, in our DFT code (168 atoms): 12 s on one H200.", "single points in r²SCAN, HSE06, DD-PBE0, HISS, with the search for lower states, in our DFT code (168 atoms): 132 s on one H200.", "single points in HSE06, with the search for lower states, in our DFT code (168 atoms): 43 s on one H200."]}